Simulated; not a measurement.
{"formula": "CdSiP2", "space_group": "I-42d", "property": "the optical frequencies, with the atoms that move in each", "method": {"name": "lattice dynamics at Γ, starting from the crystal as relaxed in MS2", "program": "VASP 6.6.1", "run_in": "MS2", "as_run": ["VASP calculated the vibrations at Γ from displacements in MS2, for the relaxed crystal."], "in_general": "The harmonic frequencies at the zone centre of the primitive cell are calculated in the ground state's own method and magnetic order, for a metal or an insulator. They leave out the longitudinal shift, anharmonicity and the rest of the zone, so they can't show that a crystal is stable. Against 15 or more crystals' measurements, r²SCAN's and HSE06's highest frequency was typically 2 or 3% off, more if soft. Our DFT code gives the force constants, or VASP the forces on displaced atoms, from which our own scripts take them. The scripts impose the crystal's symmetry and the acoustic sum rule, and find the modes."}, "notes": ["VASP calculated the vibrations at Γ from displacements in MS2, for the relaxed crystal."], "structure": {"cell": {"a": 5.676, "c": 10.448}, "sites": [["Cd", "4a", 0, 0, 0], ["Si", "4b", 0, 0, 0.5], ["P", "8d", 0.2967, 0.25, 0.125]], "relaxed_in": "MS2", "starting_structure": "a calculated one from the Open Quantum Materials Database"}, "values": {"lowest_optical_vibration_at_Γ_in_cm⁻¹": 67, "highest_vibration_at_Γ_without_the_longitudinal_shift_in_cm⁻¹": 501}, "notes_on_the_results": {"notes": ["Optical vibrations at Γ in cm⁻¹, each with the element that has the largest share of its kinetic energy: 67 (×2, 82% Cd), 87 (93% Cd), 111 (38% Cd), 157 (×2, 36% Cd), 253 (×2, 50% P), 284 (×2, 86% P), 299 (100% P), 302 (86% P), 320 (62% P), 329 (100% P), 393 (100% P), 457 (66% Si), 461 (×2, 62% Si), 501 (55% P), 501 (×2, 53% Si). In a polar crystal these are the transverse frequencies.", "Each element's frequency in cm⁻¹, if one of its atoms moved in every primitive cell, all in step, with the other atoms held, as a root mean square over sites and directions: Cd 121, Si 385 and P 332. The root mean square of all the frequencies at Γ, with the three acoustic ones as zero, is 310 cm⁻¹."]}, "run_times": {"this_calculation": ["VASP, MS2 forces in one displaced cell for Γ phonons, 12 runs (8 atoms, 5×5×5 k-mesh): 52 s to 5.5 min each on 16 vCPUs, summing to 23 min."]}}